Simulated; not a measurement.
{"formula": "CrSb2", "space_group": "Pnnm", "property": "a calculation that gave no result", "of": "the paramagnet's gap, local moment and mass enhancement, from its frontier d bands alone", "method": {"name": "DMFT on the frontier bands, starting from the crystal as relaxed in r²SCAN", "program": "Quantum ESPRESSO 7.5", "settings": {"bands": "r2scan", "kelvin": 600}, "in_general": "Dynamical mean-field theory, by quantum Monte Carlo without magnetic order, on only the r²SCAN d bands at the Fermi level, which must stand apart. U and J come from the constrained RPA, raised by 15% (PBEsol's by 30%) where only some d orbitals count. Only density–density terms are kept. Correlations between atoms, spin–orbit coupling and other bands, which may narrow a gap, are left out. Quantum ESPRESSO gives the bands, our DFT code U and J, w2dynamics the impurity's solution, and TRIQS the lattice sums. Our own scripts choose the bands, run the loop, fit the self-energy, and derive gaps, masses and γ."}, "notes": ["Its times may leave out other runs that it had begun."], "structure": {"cell": {"a": 6.085, "b": 6.952, "c": 3.323}, "sites": [["Cr", "2a", 0, 0, 0], ["Sb", "4g", 0.1767, 0.3648, 0]], "relaxed_in": "r²SCAN", "starting_structure": "a measured one from the Crystallography Open Database"}, "notes_on_the_results": {"notes": ["In r²SCAN without spin, other bands cross Cr's d bands or pass the Fermi level beside them, and this tool doesn't disentangle bands, so neither some of the d orbitals nor all five can be treated alone. Its states at the Fermi level are mostly of three d orbitals. Bands from beneath, largely Cr's other d states, cross or mix with their bands in 49% of the zone, about 1.3 eV above the Fermi level. Bands from above, largely Cr's other d states, cross or mix with their bands in 27% of the zone, about 0.6 eV above the Fermi level. Bands from beneath, with little of Cr's d character, cross or mix with all five orbitals' bands in 71% of the zone. Bands from above, with little of Cr's d character, cross or mix with all five orbitals' bands in 79% of the zone."]}, "run_times": {"this_calculation": ["Quantum ESPRESSO, r²SCAN ground state and orbital-projected bands, 2 runs (6 atoms): 4.6 to 7.6 min each on 16 vCPUs."]}}